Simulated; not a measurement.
{"formula": "ScVSbO6", "space_group": "C2/c", "property": "band gap and magnetic moments under pressure", "method": {"name": "r²SCAN+U (U = 1 eV on V), from cells of slightly less and more volume with the shape and atoms relaxed, at 0 K", "program": "dft", "known_error": "In our tests of r²SCAN on nine mostly stiff crystals without moments, the gap's dE/d ln V was on average 1.0 eV from the measured one and its dE/dP 7 meV per GPa, though a soft crystal's error per GPa can be many times that, and those tests say nothing of a magnet's slopes."}, "notes": ["The slopes leave out spin–orbit coupling, which can change them.", "The remaining notes are on the crystal's structure and ground state.", "r²SCAN+U can choose the wrong magnetic order, or give one to a crystal that really has none.", "A U can give moments to a compound with one d electron that really has none, as it does the metal SrVO₃, and VO₂, whose ions really pair.", "With a U, an order of the d orbitals can distort a crystal far more than it really does."], "caution": "Some of these results are doubtful; see the notes after them.", "values": {"gap_slope_with_pressure_meV_per_GPa": -6.5, "gap_slope_with_log_volume_eV": 1.11, "least_direct_gap_slope_with_log_volume_eV": 0.89, "log_moment_slope_with_log_volume": 0.38, "hydrostatic_bulk_modulus_GPa": 171}, "structure": {"cell": {"a": 5.007, "b": 8.902, "c": 9.111, "beta": 90.72}, "sites": [["Sc", "4a", 0, 0, 0], ["V", "4e", 0, 0.3375, 0.25], ["Sb", "4e", 0, 0.664, 0.25], ["O", "8f", 0.1491, 0.4955, 0.1336], ["O", "8f", 0.1692, 0.1719, 0.1328], ["O", "8f", 0.184, 0.1754, 0.6352]], "relaxed_in": "r²SCAN+U (U = 1 eV on V)", "starting_structure": "a calculated one from the Alexandria database"}, "ground_state": {"method": "r²SCAN+U", "program": "dft", "energy_above_hull_meV_per_atom": 71, "band_gap_eV": 1.12, "band_gap_with_spin_orbit_eV": 1.12, "magnetic_order": "ferromagnetic", "kind_of_order_is_decided_in_this_method": false}, "notes_on_the_results": {"notes": ["With 2% less and more volume (steps of 0.02 in ln V), and the shape and atoms relaxed, in the same magnetic order, the pressure changes by +3.59 and −3.27 GPa, which is a bulk modulus of 171 GPa. Each 1% of volume changes a by 0.19%, b by 0.25% and c by 0.56%, and the angles too.", "The r²SCAN+U gap changes by −22 meV when squeezed and by +23 meV when stretched, so dE/d ln V is 1.11 eV and dE/dP is −6.5 meV per GPa.", "The least direct gap changes by −17 meV when squeezed and by +19 meV when stretched, so its dE/d ln V is 0.89 eV and its dE/dP is −5.2 meV per GPa.", "The integral of the spin density's size, which is 0.14 μB per atom, changes by −0.76% when squeezed and by +0.77% when stretched, so d ln m/d ln V is 0.38. The net moment doesn't change.", "A slope of under 1 eV in the volume is within the method's error, so even its sign is unsure.", "The remaining notes are on the crystal's structure and ground state.", "The crystal's relaxation began in space group P-31c with 18 atoms in the primitive cell, and didn't keep that symmetry.", "The magnetic order is undecided, since the lowest states are too close to rank with confidence.", "The gap depends on the order: in r²SCAN+U and on the same k-points, another state, with opposed spins and no net moment, has a gap that is 0.16 eV wider."]}, "run_times": {"this_property": ["r²SCAN+U relaxation in a fixed cell, 7 runs (18 atoms, 180 k-points, spin-polarised): from 17 s (1 step) to 64 s (6 steps) on 16 vCPUs (AMD EPYC), summing to 4.7 min.", "r²SCAN+U single point with band energies, 3 runs (18 atoms, 180 k-points, bands at 47 k-points, spin-polarised): 17 to 19 s each on 16 vCPUs (AMD EPYC), summing to 55 s.", "Together these used 90 vCPU-minutes."]}}